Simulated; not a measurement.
{"formula": "KTaO3", "space_group": "Pm-3m", "property": "refractive index and optical absorption", "method": {"name": "r²SCAN by independent particles, moved to HSE06's gap, without excitons, local fields, phonons or spin–orbit coupling", "program": "dft", "known_error": "In our tests on 54 crystals with direct gaps over 1.2 eV, it missed the refractive index measured below the gap by 3% on average, while Abbe numbers were about a quarter too high, and absorption near the edge was often only half the measured."}, "notes": ["The onsets share the error of HSE06's gap. In our tests on 25 oxides of early transition metals to which it gave 2 to 4 eV, HSE06 missed the measured gap, mostly an edge of absorption, by 0.4 eV on average, and was usually too wide.", "The remaining notes are on the crystal's structure and ground state.", "The gap in r²SCAN is typically 20 to 30% too narrow, by our tests.", "With spin–orbit coupling a gap in r²SCAN is usually too narrow, so it needn't be nearer the real one than the gap without."], "caution": "Some of these results are doubtful; see the notes after them.", "structure": {"cell": {"a": 3.99}, "sites": [["K", "1a", 0, 0, 0], ["Ta", "1b", 0.5, 0.5, 0.5], ["O", "3c", 0, 0.5, 0.5]], "relaxed_in": "r²SCAN", "starting_structure": "a calculated one from the Open Quantum Materials Database"}, "values": {"refractive_index_at_long_wavelengths": 2.11, "electronic_permittivity": 4.45, "refractive_index_at_589_nm": 2.18, "abbe_number": 22, "onset_of_direct_absorption_at_1_per_μm_eV": 4.26, "onset_above_band_gap_eV": 0.68, "onset_of_direct_absorption_at_10_per_μm_eV": 4.46, "direct_absorption_at_589_nm_per_μm": 0, "efficiency_of_an_ideal_solar_cell_0.5_μm_thick_by_direct_absorption_percent": 0.0}, "measured": ["The measured refractive index is 2.152, for light of 1,539 nm, on a single crystal (quoted by Wang et al., Light: Science & Applications, 2025).", "An index that is measured with visible or near-infrared light lies above its long-wavelength limit, and the more so the nearer the light is to the gap.", "Measured: electronic permittivity 4.592.", "Measured: electronic permittivity 4.3 (single crystal, infrared reflectivity).", "Measured: refractive index 2.24 (cubic perovskite, at 633 nm, 298 K)."], "ground_state": {"method": "r²SCAN", "program": "dft", "energy_above_hull_meV_per_atom": 0, "magnetic_order": "none"}, "notes_on_the_results": {"notes": ["Every transition is moved up by 0.96 eV, which makes the least direct gap 4.24 eV, as in HSE06. The band gap in HSE06 is 3.58 eV, and without phonons nothing is absorbed between the two.", "The transition across r²SCAN's least direct gap, at Γ, is allowed: its Kane energy 2|p|²/m is 1.79 eV, as a mean over polarisations. Several states lie at each end, and the Kane energy is summed over those at one end.", "The polarisations' onsets lie close together: their spread, from where one reaches 1 per μm to where all do, is 0.01 eV.", "Up to 11 eV, the mean ε₂, smoothed by 0.1 eV, has a peak of 6.4 at 7.5 eV.", "Spin–orbit coupling, which is left out, narrows the least direct gap by 0.21 eV, and may move the onsets by as much.", "The remaining notes are on the crystal's structure and ground state.", "The crystal's relaxation began in space group P4mm with 5 atoms in the primitive cell, and ended within 0.03 Å of the higher symmetry of space group Pm-3m.", "Learned potentials relaxed some other structures of this formula and put them higher, and DFT didn't calculate them, so one may still be lower."]}, "run_times": {"this_property": ["HSE06 single point (5 atoms, 128 k-points): 5 s on 16 vCPUs (Intel Xeon).", "r²SCAN single point with independent-particle optics (5 atoms, 250 k-points, 40 bands, k·p interpolation between the k-points): 16 s on 4 vCPUs (Intel Xeon).", "r²SCAN single point with independent-particle optics (5 atoms, 250 k-points, 1 k-point for the optics, 14 empty bands): 5 s on 4 vCPUs (Intel Xeon).", "Together these used 2.7 vCPU-minutes."]}}